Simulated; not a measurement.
{"formula": "MgF2", "space_group": "P4_2/mnm", "property": "orbital make-up of the electronic states", "method": {"name": "r²SCAN, with Löwdin's projections of the states", "program": "our DFT code", "known_error": "In our tests on 61 crystals, our DFT code and VASP agreed within 0.05 eV on a centre and 1 point on a share nine times in ten, but another choice of orbitals often changes a share by 10 to 60% of itself, and typically moves a centre by 0.1 eV, or by 0.3 for an early metal's d and 0.7 for a metal's p."}, "notes": ["Our DFT code projects the states on free atoms' orbitals, made orthogonal by Löwdin's method, and our own script averages over energy, so counts and shares are approximate.", "A shell's centre is the mean energy of the middle 80% of its filled states, over all its element's atoms, and its marks are the means around their 10% and 90% points. Its count includes its share of the bonds, so a formally empty shell has one too.", "What a shell has below the lowest energy that is counted, as in the 2s bands of N, O and F, is left out, so its count can be short.", "Energies are from the valence-band top, and states are counted down to −12 eV. A shell may have gaps between its marks, so its centre is a mean and needn't be a level. Weight in a distant band can pull a mark far out, and the centre too.", "The shares of the highest filled and the lowest empty state are means over any states that are degenerate with them. Those within 0.3 eV can differ, since a flatter band nearby can outweigh that state.", "The remaining notes are on the crystal's structure and ground state.", "The gap of a halide in r²SCAN is typically 25 to 35% too narrow, by our tests."], "caution": "Some of these results are doubtful; see the notes after them.", "structure": {"cell": {"a": 4.622, "c": 3.047}, "sites": [["Mg", "2a", 0, 0, 0], ["F", "4f", 0.3029, 0.3029, 0]], "relaxed_in": "r²SCAN", "starting_structure": "a measured one from the Crystallography Open Database"}, "values": {"filled_shells": {"F 2p": {"electrons_per_atom": 5.8, "centre_eV": -1.6, "lower_mark_eV": -3.1, "upper_mark_eV": -0.5}}, "shares_within_0.3_eV_of_the_valence_band_top_percent": {"F 2p": 100}, "shares_within_0.3_eV_of_the_conduction_band_bottom_percent": {"F 2p": 1, "the rest": 99}, "shares_of_the_highest_filled_state_percent": {"F 2p": 100}, "shares_of_the_lowest_empty_state_percent": {"the rest": 100}}, "ground_state": {"method": "r²SCAN", "program": "our DFT code", "energy_above_hull_meV_per_atom": 0, "magnetic_order": "none"}, "notes_on_the_results": {"notes": ["The rest of the states lies in shells that aren't named, such as most elements' outer s, or in no orbital, as between the atoms. At the conduction-band bottom it is so large that the named shells are a poor description. Most metals' empty p shells aren't projected on, so their neighbours' counts and shares take in part of that weight."]}, "run_times": {"this_property": ["Our DFT code, r²SCAN single point with density of states (6 atoms, 288 k-points, 2,592-point k-mesh for the density of states): 8 s on 4 vCPUs (AMD EPYC)."]}}